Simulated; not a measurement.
{"formula": "InSiP3", "space_group": "Pnma", "property": "lattice thermal conductivity", "of": {"temperature_K": 600}, "method": {"name": "the phonons' Boltzmann equation with three-phonon, four-phonon and isotope scattering, and wave-like tunnelling between branches, on forces from r²SCAN", "program": "The DFT code, phono3py 4.13 and FourPhonon 1.3, with our own scripts for the force constants", "known_error": "In our test of r²SCAN near 300 K on 44 crystals that are bonded in three dimensions, it lay typically 13% above single crystals' measured values and 50% above polycrystals', and one in ten was off by a factor of 2."}, "notes": ["The crystal is taken as perfectly ordered, and any mixing of its elements on one kind of site, as in a solid solution, would usually lower the conductivity, and greatly if their masses differ widely.", "The conductivity is a mean over directions, for the perfect lattice as it is at 0 K, whether or not that survives to this temperature.", "The force constants were fitted to the forces in 70 randomly displaced supercells, without the long-range forces of Born charges, for which the crystal's gap in r²SCAN is too narrow.", "The strongest bonds set the cubic forces' share, which says little of a loosely held atom.", "The carriers' medians are weighted by the heat that each mode carries, and that of the free path needn't be the product of the other two. These medians follow whichever modes still carry the heat, so more scattering can raise them.", "The carriers' speed along a direction is only its part that way, and the figures that name no direction are of the mean.", "Branches are counted from the lowest at each wavevector.", "The phonons' mesh has 315 wavevectors, and a listed mode's share of the heat is that of all its equivalent wavevectors together. The modes nearest Γ also stand for the longer waves that the mesh misses, so their shares, and those of the lowest frequencies, depend on the mesh. The four-phonon rates are sampled at random, so the lifetime and share of a mode that is scattered mostly that way can be far off.", "Tunnelling between branches is in the conductivity, and is left out of the shares of the heat and of the medians.", "An element's sites are numbered in the order in which the structure lists them.", "Wavevectors q are in the reciprocal axes of the conventional cell."], "caution": "The crystal's structure or ground state is in some doubt; see the notes after the results.", "values": {"conductivity_W_per_m_K": 1.8, "conductivity_by_axis_W_per_m_K": {"a": 1.9, "b": 2.4, "c": 1.2}, "isotopically_pure_conductivity_W_per_m_K": 1.8, "conductivity_in_100_nm_grains_W_per_m_K": 1.4, "conductivity_by_axis_within_one_100_nm_grain_W_per_m_K": {"a": 1.5, "b": 2.1, "c": 0.75}, "frequency_below_which_heat_is_carried_in_100_nm_grains_cm-1": {"50%": 100, "90%": 243}, "percent_of_heat_by_the_lowest_three_branches_in_100_nm_grains": 33, "lattice_thermal_diffusivity_mm2_per_s": 0.95, "isochoric_heat_capacity_MJ_per_m3_K": 1.93, "heat_carriers": {"median_free_path_nm": 9.1, "median_speed_km_per_s": 3.0, "median_lifetime_ps": 3.3, "percent_of_heat_capacity_that_carries_half_the_heat": 0.94}, "heat_carriers_along_the_best_direction": {"median_speed_km_per_s": 3.1, "median_lifetime_ps": 1.8, "percent_of_heat_capacity_that_carries_half_the_heat": 1.1}, "heat_carriers_along_the_worst_direction": {"median_speed_km_per_s": 2.5, "median_lifetime_ps": 11, "percent_of_heat_capacity_that_carries_half_the_heat": 0.06}, "frequency_below_which_heat_is_carried_cm-1": {"50%": 62, "90%": 212}, "percent_of_heat_by_frequency_cm-1": {"0 to 50": 44, "50 to 100": 17, "100 to 150": 13, "150 to 200": 16, "200 to 250": 3, "250 to 300": 2, "300 to 350": 2, "over 350": 3}, "percent_of_heat_by_branch": {"1": 16, "2": 21, "3": 10, "4": 4, "5": 1, "6": 1, "7 to 60": 47}, "modes_that_carry_the_most_heat": [{"branch": 2, "at": "q = (0, 0, 1/7)", "equivalent_wavevectors": 2, "frequency_cm-1": 24, "speed_km_per_s": 3.2, "lifetime_ps": 70, "percent_of_heat": 6.0}, {"branch": 2, "at": "q = (1/9, 0, 0)", "equivalent_wavevectors": 2, "frequency_cm-1": 20, "speed_km_per_s": 3.1, "lifetime_ps": 71, "percent_of_heat": 4.4}, {"branch": 3, "at": "q = (1/9, 0, 0)", "equivalent_wavevectors": 2, "frequency_cm-1": 39, "speed_km_per_s": 6.3, "lifetime_ps": 12, "percent_of_heat": 3.1}, {"branch": 3, "at": "q = (0, 1/5, 0)", "equivalent_wavevectors": 2, "frequency_cm-1": 42, "speed_km_per_s": 5.5, "lifetime_ps": 12, "percent_of_heat": 2.6}, {"branch": 1, "at": "q = (0, 1/5, 1/7)", "equivalent_wavevectors": 4, "frequency_cm-1": 32, "speed_km_per_s": 3.0, "lifetime_ps": 21, "percent_of_heat": 2.5}, {"branch": 2, "at": "q = (0, 1/5, 0)", "equivalent_wavevectors": 2, "frequency_cm-1": 22, "speed_km_per_s": 3.3, "lifetime_ps": 29, "percent_of_heat": 2.2}, {"branch": 1, "at": "q = (1/9, 1/5, 0)", "equivalent_wavevectors": 4, "frequency_cm-1": 29, "speed_km_per_s": 2.7, "lifetime_ps": 24, "percent_of_heat": 2.1}, {"branch": 1, "at": "q = (1/9, 0, 0)", "equivalent_wavevectors": 2, "frequency_cm-1": 20, "speed_km_per_s": 3.1, "lifetime_ps": 32, "percent_of_heat": 2.0}], "heat_capacity_weighted_anharmonic_linewidth_percent_of_frequency": 3.3, "cubic_forces_at_classical_thermal_displacements_percent_of_harmonic": 22, "four_phonon_percent_of_heat_carrying_phonons_scattering": 19, "tunnelling_percent_of_conductivity": 10}, "structure": {"cell": {"a": 6.124, "b": 10.182, "c": 6.58}, "sites": [["In", "4a", 0, 0, 0], ["Si", "4c", 0.0005, 0.25, 0.4199], ["P", "4c", 0.1296, 0.25, 0.1011], ["P", "8d", 0.0968, 0.0665, 0.5927]], "relaxed_in": "r²SCAN", "starting_structure": "a calculated one from the Alexandria database"}, "ground_state": {"method": "r²SCAN", "program": "dft", "energy_above_hull_meV_per_atom": 19, "magnetic_order": "none"}, "notes_on_the_results": {"notes": ["The conductivity would be 28% higher without four-phonon scattering, and 1% higher in the relaxation-time approximation.", "Our own correction for the longest sound waves, which phono3py's mesh samples poorly, gives 14% of the conductivity.", "The grains' walls are taken to scatter every phonon. The conductivity in grains includes 0.19 W/(m K) of tunnelling, which was calculated again with the walls' scattering added to the modes' widths. The values by axis within one grain include tunnelling.", "Tunnelling isn't calculated again for the mean values without four-phonon scattering and with one isotope of each element, but is held at 0.19 W/(m K).", "By the fitted force constants, the lowest optical mode at Γ is 44 cm⁻¹, with 87% of its kinetic energy on In and 13% on P (11% on P2); and the lowest mode of the waves that double the cell, at q = (0, 1/2, 0), is 44 cm⁻¹, moving the atoms mostly along c, with 78% of its kinetic energy on In and 19% on P (16% on P2). A mode can be low because its atoms are heavy, so these shares needn't show which atom is held most loosely.", "A separate calculation of its harmonic spectrum, by frozen waves, found no imaginary mode at its own wavevectors.", "The remaining notes are on the crystal's structure and ground state.", "In r²SCAN, a gap as narrow as this crystal's is often half the real one, or less."]}, "run_times": {"this_property": ["Drawing of randomly displaced supercells: 2 s on 4 vCPUs (Intel Xeon).", "r²SCAN single point, 74 runs: from 12 s (60 atoms, 16 k-points) to 2.1 min (100 atoms, 48 k-points) on 16 vCPUs (Intel Xeon), summing to 49 min.", "phono3py and FourPhonon, phonon Boltzmann transport with three-phonon scattering and randomly sampled four-phonon processes, after a fit of force constants to given forces (20 atoms, 315 three-phonon q-points): 7.3 min on 16 vCPUs (AMD EPYC).", "Together these used 15 vCPU-hours."]}}